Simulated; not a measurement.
{"formula": "Rh5Be6Zn", "space_group": "Immm", "property": "orbital make-up of the electronic states", "method": {"name": "r²SCAN, with Löwdin's projections of the states", "program": "our DFT code", "known_error": "In our tests on 61 crystals, our DFT code and VASP agreed within 0.05 eV on a centre and 1 point on a share nine times in ten, but another choice of orbitals often changes a share by 10 to 60% of itself, and typically moves a centre by 0.1 eV, or by 0.3 for an early metal's d and 0.7 for a metal's p."}, "notes": ["Our DFT code projects the states on free atoms' orbitals, made orthogonal by Löwdin's method, and our own script averages over energy, so counts and shares are approximate.", "A shell's centre is the mean energy of the middle 80% of its filled states, over all its element's atoms, and its marks are the means around their 10% and 90% points. Its count includes its share of the bonds, so a formally empty shell has one too.", "In our tests against measurement (in arXiv:1505.05245 and arXiv:2007.11150), r²SCAN put the d states of Zn and Cd 1.6 to 3.2 eV too high.", "Energies are from the Fermi level, and states are counted down to −12 eV, or −17 for Zn 3d. A shell may have gaps between its marks, so its centre is a mean and needn't be a level. Weight in a distant band can pull a mark far out, and the centre too.", "Densities of states are of both spins, and are converged to about 5%, except beside narrow peaks and in dips. Those at the Fermi level are averaged over about 0.1 eV, so beside a steep edge they take in its tail.", "The rest of the states lies in shells that aren't named, such as most elements' outer s, or in no orbital, as between the atoms. Most metals' empty p shells aren't projected on, so their neighbours' counts and shares take in part of that weight."], "values": {"filled_shells": {"Rh 4d": {"electrons_per_atom": 8.3, "centre_eV": -2.75, "lower_mark_eV": -5.2, "upper_mark_eV": -0.9}, "Zn 3d": {"electrons_per_atom": 9.9, "centre_eV": -7.52, "lower_mark_eV": -7.7, "upper_mark_eV": -6.7}}, "states_at_the_fermi_level_per_eV_per_atom": 0.23, "mean_states_per_eV_per_atom_in_ranges_from_the_fermi_level": {"−1.5 to 0 eV": 0.69, "−0.3 to 0 eV": 0.25, "0 to 0.3 eV": 0.21, "0 to 1.5 eV": 0.17}, "shares_at_the_fermi_level_percent": {"Rh 4d": 60, "the rest": 39}, "states_at_the_fermi_level_per_eV_per_atom_of_its_element": {"Rh 4d": 0.33, "Zn 3d": 0.013}}, "structure": {"cell": {"a": 3.899, "b": 5.603, "c": 11.591}, "sites": [["Rh", "2a", 0, 0, 0], ["Rh", "4i", 0, 0, 0.3506], ["Rh", "4j", 0.5, 0, 0.1712], ["Be", "4h", 0, 0.2829, 0.5], ["Be", "8l", 0, 0.233, 0.1756], ["Zn", "2d", 0.5, 0, 0.5]], "relaxed_in": "r²SCAN", "starting_structure": "a calculated one from the Alexandria database"}, "ground_state": {"method": "r²SCAN", "program": "our DFT code", "energy_above_hull_meV_per_atom": 0, "magnetic_order": "none"}, "notes_on_the_results": {"notes": ["Within 1.5 eV of the Fermi level the density of states, per eV and atom and averaged over about 0.1 eV, is highest (1.09) at the lower end of that range. Within 1.5 eV of the Fermi level it is lowest (0.12) at +0.65 eV."]}, "run_times": {"this_property": ["Our DFT code, r²SCAN single point with density of states (12 atoms, 10×10×10 k-mesh, 18×18×18 k-mesh for the density of states): 59 s on 16 vCPUs (Intel Xeon)."]}}